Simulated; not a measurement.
{"formula": "C16H23NO8", "space_group": "P1", "property": "band gap under pressure", "method": {"name": "r²SCAN+rVV10, from cells of slightly less and more volume with the shape and atoms relaxed, at 0 K", "program": "dft", "known_error": "In our tests of r²SCAN on nine mostly stiff crystals without moments, the gap's dE/d ln V was on average 1.0 eV from the measured one and its dE/dP 7 meV per GPa, though a soft crystal's error per GPa can be many times that."}, "notes": ["Its molecules, chains or layers are only weakly bound to one another, so the modulus, and any slope per GPa, is rough.", "The remaining notes are on the crystal's structure and ground state.", "In a crystal of molecules, the gap in r²SCAN+rVV10 was typically 35 to 45% narrower than by G₀W₀ in our tests."], "caution": "Some of these results are doubtful; see the notes after them.", "structure": {"cell": {"a": 5.34, "b": 8.206, "c": 9.624, "alpha": 80.87, "beta": 85.3, "gamma": 76.67}, "sites": [["C", "1a", 0, 0, 0], ["C", "1a", 0.0121, 0.1674, 0.0446], ["C", "1a", 0.0439, 0.4298, 0.4235], ["C", "1a", 0.1812, 0.0886, 0.7601], ["C", "1a", 0.195, 0.2581, 0.8019], ["C", "1a", 0.2268, 0.24, 0.9601], ["C", "1a", 0.3854, 0.7144, 0.6486], ["C", "1a", 0.468, 0.7443, 0.3328], ["C", "1a", 0.4738, 0.8711, 0.4268], ["C", "1a", 0.4957, 0.6329, 0.7866], ["C", "1a", 0.6391, 0.724, 0.2252], ["C", "1a", 0.6586, 0.9848, 0.3687], ["C", "1a", 0.7315, 0.0667, 0.4844], ["C", "1a", 0.837, 0.3356, 0.4712], ["C", "1a", 0.8522, 0.8173, 0.192], ["C", "1a", 0.9636, 0.0183, 0.8432], ["H", "1a", 0.0352, 0.7287, 0.1734], ["H", "1a", 0.0411, 0.1498, 0.1577], ["H", "1a", 0.0182, 0.3524, 0.7731], ["H", "1a", 0.098, 0.4253, 0.3121], ["H", "1a", 0.1556, 0.0999, 0.647], ["H", "1a", 0.1794, 0.9059, 0.0262], ["H", "1a", 0.216, 0.3693, 0.4823], ["H", "1a", 0.2299, 0.3617, 0.9913], ["H", "1a", 0.2788, 0.9474, 0.4405], ["H", "1a", 0.3272, 0.667, 0.3581], ["H", "1a", 0.3655, -0.0015, 0.7813], ["H", "1a", 0.3538, 0.3051, 0.7427], ["H", "1a", 0.3419, 0.6355, 0.8684], ["H", "1a", 0.4127, 0.1551, 0.9866], ["H", "1a", 0.5634, 0.0815, 0.2855], ["H", "1a", 0.5599, 0.1342, 0.5376], ["H", "1a", 0.6449, 0.6921, 0.8126], ["H", "1a", 0.5849, 0.5008, 0.778], ["H", "1a", 0.7782, 0.1059, 0.8195], ["H", "1a", 0.8442, 0.9703, 0.56], ["H", "1a", 0.8256, 0.2555, 0.0261], ["H", "1a", 0.9547, 0.896, 0.8147], ["H", "1a", 0.9819, 0.559, 0.4463], ["O", "1a", 0.1696, 0.7222, 0.6145], ["O", "1a", 0.4555, 0.5258, 0.1494], ["O", "1a", 0.5604, 0.782, 0.5625], ["O", "1a", 0.6462, 0.3856, 0.543], ["O", "1a", 0.7874, 0.9351, 0.0726], ["O", "1a", 0.8198, 0.5679, 0.0509], ["O", "1a", 0.8906, 0.8889, 0.3107], ["O", "1a", 0.8914, 0.1828, 0.4263], ["N", "1a", 0.6367, 0.597, 0.1357]], "relaxed_in": "r²SCAN+rVV10", "starting_structure": "a measured one from the Crystallography Open Database"}, "values": {"gap_slope_with_pressure_meV_per_GPa": -81.6, "gap_slope_with_log_volume_eV": 0.94, "least_direct_gap_slope_with_log_volume_eV": 0.97, "hydrostatic_bulk_modulus_GPa": 11.5}, "ground_state": {"method": "r²SCAN+rVV10", "program": "dft", "energy_above_hull_meV_per_atom": 260, "band_gap_eV": 2.71, "magnetic_order": "none"}, "notes_on_the_results": {"notes": ["With 2% less and more volume (steps of 0.02 in ln V), and the shape and atoms relaxed, the pressure changes by +0.25 and −0.21 GPa, which is a bulk modulus of 11.5 GPa. Each 1% of volume changes a by 0.37%, b by 0.29% and c by 0.21%, and the angles too.", "The r²SCAN+rVV10 gap changes by −18 meV when squeezed and by +19 meV when stretched, so dE/d ln V is 0.94 eV and dE/dP is −81.6 meV per GPa.", "The least direct gap changes by −18 meV when squeezed and by +20 meV when stretched, so its dE/d ln V is 0.97 eV and its dE/dP is −84.1 meV per GPa.", "A slope of under 1 eV in the volume is within the method's error, so even its sign is unsure.", "The remaining notes are on the crystal's structure and ground state.", "The crystal's relaxation moved far from the starting structure.", "Its volume ends 6% smaller than in the measured structure from which it began. The calculation leaves out thermal and zero-point expansion."]}, "run_times": {"this_property": ["r²SCAN+rVV10 relaxation in a fixed cell, 11 runs (48 atoms, 96 k-points): from 50 s (1 step) to 4.0 min (11 steps) on 16 vCPUs (Intel Xeon), summing to 30 min.", "r²SCAN+rVV10 single point with band energies, 3 runs (48 atoms, 24 k-points): from 18 s (bands at 75 k-points) to 52 s (bands at 69 k-points) on 16 vCPUs, summing to 1.8 min.", "Together these used 8.4 vCPU-hours."]}}